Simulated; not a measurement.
{"series": "Wet etching by H₂SO₄, with 3 further water molecules: M(OH)₃–OM(OH)₃", "what_changes": "the element M", "about": "These values are gathered from the members' own records, and the series may have further members that aren't given here. A pair of members is compared in the methods that have both. The methods disagree on it if two put it in opposite orders, each by more than any stated margin, and it's otherwise too close to tell if one is within that margin. Signs are counted likewise. A percentage is null where the mean size is within the margin. Agreement between methods doesn't show that they're right.", "quantities": [{"quantity": "the free-energy barrier at 25 °C, in kJ/mol, as the largest rise from the separate reactants, their complex or an intermediate", "methods_and_checks": ["Each cluster is a free molecule, whose name gives the bond that breaks after a dash, or as atoms 1 and 2 of its SMILES, and one step's rate isn't a film's etch rate. The functionals' values are def2-TZVPD single points by PySCF 2.15.1, in SMD water unless another continuum is named, on B3LYP-D4's structures, which a learned potential proposed, and with B3LYP-D4's vibrations. Any CCSD(T) is Psi4 1.11's DLPNO, with MP2's correction to the basis limit and ωB97M-V's solvation. The separate reactants are the cluster alone, and the etchant with its waters, each at 1 mol/L but for water, which is pure. Every method's barrier is along the path whose top is the lowest found by ωB97M-V, though it may start from a minimum beside that path, and every method's highest free energy is on that same path, which needn't be the lowest by the other methods. These calculations missed their check against measurements. ωB97M-V's barriers are 13 kJ/mol (17%) off on average for molecules in water, and order 49 of 53 clearly different pairs rightly, but its differences are about as far off as the measured ones are large. Against films' etch rates it's 27 kJ/mol (30%) off for Si, Ge and their compounds, and 44 (54%) too low for metals' oxides. It orders only 24 of 35 clear pairs of films rightly, and wrongly makes nitride faster than silica in dilute HF, and Ge slower than Si in H₂O₂.", "The etchant's parts start together, and the cost of bringing them together from a dilute bath is left out.", {"for": ["Sn(OH)₃–OSn(OH)₃", "Ti(OH)₃–OTi(OH)₃", "Zr(OH)₃–OZr(OH)₃", "Hf(OH)₃–OHf(OH)₃"], "about": "A metal starts with at most four neighbours here, fewer than it has in many solids, and so may react far more easily than its film. Its levels include its uptake of water, which is taken to be fast, so they aren't like for like with a nonmetal's. It can take up only the case's own few waters, which it shares with any second metal, so it may still have too few."}], "members": [{"member": "Si(OH)₃–OSi(OH)₃", "note": "Associative. Its zero leaves out the coming together of HSO₄⁻ and H₃O⁺ from a dilute bath, whose free energy is +21 kJ/mol by ωB97M-V at 1 mol/L, from three waters round each.", "ωB97M-V": 63.5, "PBE0-D3(BJ)": 61.6, "r²SCAN-D4": 55.0, "LC-ωPBE-D3(BJ)": 62.5, "ωB97M-V in C-PCM": 66.1}, {"member": "Ge(OH)₃–OGe(OH)₃", "note": "Associative. Its zero leaves out the coming together of HSO₄⁻ and H₃O⁺ from a dilute bath, whose free energy is +21 kJ/mol by ωB97M-V at 1 mol/L, from three waters round each.", "ωB97M-V": 34.0, "PBE0-D3(BJ)": 34.4, "r²SCAN-D4": 26.7, "LC-ωPBE-D3(BJ)": 39.5, "ωB97M-V in C-PCM": 34.3}, {"member": "Sn(OH)₃–OSn(OH)₃", "note": "Binding first. Its zero leaves out the coming together of HSO₄⁻ and H₃O⁺ from a dilute bath, whose free energy is +21 kJ/mol by ωB97M-V at 1 mol/L, from three waters round each.", "ωB97M-V": 53.9, "PBE0-D3(BJ)": 48.2, "r²SCAN-D4": 53.1, "LC-ωPBE-D3(BJ)": 53.5, "ωB97M-V in C-PCM": 65.2}, {"member": "Ti(OH)₃–OTi(OH)₃", "note": "Binding first. Its zero leaves out the coming together of HSO₄⁻ and H₃O⁺ from a dilute bath, whose free energy is +21 kJ/mol by ωB97M-V at 1 mol/L, from three waters round each.", "ωB97M-V": 38.0, "PBE0-D3(BJ)": 41.1, "r²SCAN-D4": 36.5, "LC-ωPBE-D3(BJ)": 38.7, "ωB97M-V in C-PCM": 39.7}, {"member": "Zr(OH)₃–OZr(OH)₃", "note": "Binding first. Its zero leaves out the coming together of HSO₄⁻ and H₃O⁺ from a dilute bath, whose free energy is +21 kJ/mol by ωB97M-V at 1 mol/L, from three waters round each.", "ωB97M-V": 51.2, "PBE0-D3(BJ)": 44.9, "r²SCAN-D4": 49.1, "LC-ωPBE-D3(BJ)": 48.9, "ωB97M-V in C-PCM": 68.4}, {"member": "Hf(OH)₃–OHf(OH)₃", "note": "Binding first. Its zero leaves out the coming together of HSO₄⁻ and H₃O⁺ from a dilute bath, whose free energy is +21 kJ/mol by ωB97M-V at 1 mol/L, from three waters round each.", "ωB97M-V": 58.5, "PBE0-D3(BJ)": 51.1, "r²SCAN-D4": 52.3, "LC-ωPBE-D3(BJ)": 58.1}]}, {"quantity": "the path's highest free energy above the separate reactants at 25 °C, in kJ/mol", "methods_and_checks": ["Each cluster is a free molecule, whose name gives the bond that breaks after a dash, or as atoms 1 and 2 of its SMILES, and one step's rate isn't a film's etch rate. The functionals' values are def2-TZVPD single points by PySCF 2.15.1, in SMD water unless another continuum is named, on B3LYP-D4's structures, which a learned potential proposed, and with B3LYP-D4's vibrations. Any CCSD(T) is Psi4 1.11's DLPNO, with MP2's correction to the basis limit and ωB97M-V's solvation. The separate reactants are the cluster alone, and the etchant with its waters, each at 1 mol/L but for water, which is pure. Every method's barrier is along the path whose top is the lowest found by ωB97M-V, though it may start from a minimum beside that path, and every method's highest free energy is on that same path, which needn't be the lowest by the other methods. These calculations missed their check against measurements. ωB97M-V's barriers are 13 kJ/mol (17%) off on average for molecules in water, and order 49 of 53 clearly different pairs rightly, but its differences are about as far off as the measured ones are large. Against films' etch rates it's 27 kJ/mol (30%) off for Si, Ge and their compounds, and 44 (54%) too low for metals' oxides. It orders only 24 of 35 clear pairs of films rightly, and wrongly makes nitride faster than silica in dilute HF, and Ge slower than Si in H₂O₂.", "The etchant's parts start together, and the cost of bringing them together from a dilute bath is left out.", {"for": ["Sn(OH)₃–OSn(OH)₃", "Ti(OH)₃–OTi(OH)₃", "Zr(OH)₃–OZr(OH)₃", "Hf(OH)₃–OHf(OH)₃"], "about": "A metal starts with at most four neighbours here, fewer than it has in many solids, and so may react far more easily than its film. Its levels include its uptake of water, which is taken to be fast, so they aren't like for like with a nonmetal's. It can take up only the case's own few waters, which it shares with any second metal, so it may still have too few."}], "members": [{"member": "Si(OH)₃–OSi(OH)₃", "ωB97M-V": 63.5, "PBE0-D3(BJ)": 61.6, "r²SCAN-D4": 55.0, "LC-ωPBE-D3(BJ)": 62.5, "ωB97M-V in C-PCM": 66.1}, {"member": "Ge(OH)₃–OGe(OH)₃", "ωB97M-V": 34.0, "PBE0-D3(BJ)": 34.4, "r²SCAN-D4": 26.7, "LC-ωPBE-D3(BJ)": 39.5, "ωB97M-V in C-PCM": 34.3}, {"member": "Sn(OH)₃–OSn(OH)₃", "ωB97M-V": -88.1, "PBE0-D3(BJ)": -71.2, "r²SCAN-D4": -93.2, "LC-ωPBE-D3(BJ)": -84.4, "ωB97M-V in C-PCM": -93.1}, {"member": "Ti(OH)₃–OTi(OH)₃", "ωB97M-V": -25.0, "PBE0-D3(BJ)": -0.1, "r²SCAN-D4": -13.8, "LC-ωPBE-D3(BJ)": -21.5, "ωB97M-V in C-PCM": -30.3}, {"member": "Zr(OH)₃–OZr(OH)₃", "ωB97M-V": -107.6, "PBE0-D3(BJ)": -85.1, "r²SCAN-D4": -98.5, "LC-ωPBE-D3(BJ)": -103.9, "ωB97M-V in C-PCM": -135.4}, {"member": "Hf(OH)₃–OHf(OH)₃", "ωB97M-V": -126.7, "PBE0-D3(BJ)": -99.2, "r²SCAN-D4": -113.3, "LC-ωPBE-D3(BJ)": -123.1}]}, {"quantity": "the free energy of the whole reaction with the neutral reagent, between separate molecules with no explicit water at 25 °C, in kJ/mol", "methods_and_checks": ["Each cluster is a free molecule, whose name gives the bond that breaks after a dash, or as atoms 1 and 2 of its SMILES, and one step's rate isn't a film's etch rate. The functionals' values are def2-TZVPD single points by PySCF 2.15.1, in SMD water unless another continuum is named, on B3LYP-D4's structures, which a learned potential proposed, and with B3LYP-D4's vibrations. Any CCSD(T) is Psi4 1.11's DLPNO, with MP2's correction to the basis limit and ωB97M-V's solvation. The separate reactants are the cluster alone, and the etchant with its waters, each at 1 mol/L but for water, which is pure.", "Against eight measured equilibria, ωB97M-V's net reactions are 28 kJ/mol (109%) too favourable for the four in which HF replaces a borate's OH, and 6 (47%) off on average for the rest."], "members": [{"member": "Si(OH)₃–OSi(OH)₃", "ωB97M-V": 14.4, "PBE0-D3(BJ)": 14.5, "r²SCAN-D4": 14.3, "LC-ωPBE-D3(BJ)": 14.8, "CCSD(T)": 14.8, "ωB97M-V in C-PCM": 15.3}, {"member": "Ge(OH)₃–OGe(OH)₃", "ωB97M-V": -2.1, "PBE0-D3(BJ)": -1.5, "r²SCAN-D4": -1.1, "LC-ωPBE-D3(BJ)": -1.6, "CCSD(T)": -1.0, "ωB97M-V in C-PCM": 6.0}, {"member": "Sn(OH)₃–OSn(OH)₃", "ωB97M-V": -23.0, "PBE0-D3(BJ)": -23.7, "r²SCAN-D4": -21.8, "LC-ωPBE-D3(BJ)": -23.5, "CCSD(T)": -19.0, "ωB97M-V in C-PCM": -10.1}, {"member": "Ti(OH)₃–OTi(OH)₃", "ωB97M-V": -11.0, "PBE0-D3(BJ)": -8.4, "r²SCAN-D4": -6.3, "LC-ωPBE-D3(BJ)": -13.7, "CCSD(T)": 1.2, "ωB97M-V in C-PCM": -4.3}, {"member": "Zr(OH)₃–OZr(OH)₃", "note": "The form of O=S(=O)(O)[O][Zr]([OH])([OH])[OH] that is used has O(S) and OH₂(Zr) in place of the named form's OH(S) and OH(Zr), since none was found that is clearly lower by ωB97M-V.", "ωB97M-V": -33.4, "PBE0-D3(BJ)": -32.2, "r²SCAN-D4": -27.6, "LC-ωPBE-D3(BJ)": -38.9, "CCSD(T)": -26.8, "ωB97M-V in C-PCM": 5.6}, {"member": "Hf(OH)₃–OHf(OH)₃", "note": "The form of O=S(=O)(O)[O][Hf]([OH])([OH])[OH] that is used has O(S) and OH₂(Hf) in place of the named form's OH(Hf) and OH(S), since none was found that is clearly lower by ωB97M-V.", "ωB97M-V": -30.7, "PBE0-D3(BJ)": -30.5, "r²SCAN-D4": -25.9, "LC-ωPBE-D3(BJ)": -36.6, "CCSD(T)": -21.7, "ωB97M-V in C-PCM": 9.6}], "agreement": {"margin": 4.0, "all methods": {"on_each_member's_sign": {"agree": 2, "disagree": 2, "too_close_to_tell": 2}, "on_each_pair's_order": {"agree": 7, "disagree": 4, "too_close_to_tell": 4}}, "PBE0-D3(BJ) against ωB97M-V": {"on_each_member's_sign": {"agree": 5, "disagree": 0, "too_close_to_tell": 1}, "on_each_pair's_order": {"agree": 14, "disagree": 0, "too_close_to_tell": 1}, "mean_difference": 0.667, "mean_absolute_difference_as_percent_of_the_mean_size": 4.7, "mean_absolute_difference_in_changes_between_members_as_percent_of_their_mean_size": 6.0}, "r²SCAN-D4 against ωB97M-V": {"on_each_member's_sign": {"agree": 5, "disagree": 0, "too_close_to_tell": 1}, "on_each_pair's_order": {"agree": 14, "disagree": 0, "too_close_to_tell": 1}, "mean_difference": 2.9, "mean_absolute_difference_as_percent_of_the_mean_size": 15.4, "mean_absolute_difference_in_changes_between_members_as_percent_of_their_mean_size": 13.2}, "LC-ωPBE-D3(BJ) against ωB97M-V": {"on_each_member's_sign": {"agree": 5, "disagree": 0, "too_close_to_tell": 1}, "on_each_pair's_order": {"agree": 14, "disagree": 0, "too_close_to_tell": 1}, "mean_difference": -2.28, "mean_absolute_difference_as_percent_of_the_mean_size": 13.5, "mean_absolute_difference_in_changes_between_members_as_percent_of_their_mean_size": 15.4}, "CCSD(T) against ωB97M-V": {"on_each_member's_sign": {"agree": 4, "disagree": 0, "too_close_to_tell": 2}, "on_each_pair's_order": {"agree": 12, "disagree": 0, "too_close_to_tell": 3}, "mean_difference": 5.55, "mean_absolute_difference_as_percent_of_the_mean_size": 29.1, "mean_absolute_difference_in_changes_between_members_as_percent_of_their_mean_size": 25.3}, "ωB97M-V in C-PCM against ωB97M-V": {"on_each_member's_sign": {"agree": 3, "disagree": 2, "too_close_to_tell": 1}, "on_each_pair's_order": {"agree": 8, "disagree": 4, "too_close_to_tell": 3}, "mean_difference": 18.0, "mean_absolute_difference_as_percent_of_the_mean_size": 94.2, "mean_absolute_difference_in_changes_between_members_as_percent_of_their_mean_size": 88.7}}}]}